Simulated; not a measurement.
{"formula": "C3H8CoN2O6", "space_group": "P2_12_12_1", "property": "band gap", "method": {"name": "HSE06, without phonons or spin–orbit coupling", "program": "dft", "known_error": "In our tests on 44 magnetic insulators of 3d metals, HSE06 missed the measured gap, mostly an edge of absorption, by 0.7 eV on average, and was usually too wide."}, "notes": ["HSE06's band edges were sought on its k-mesh, at points where the ground state's bands lie at or near their edges, and where its own levels pointed to a narrower gap. So a place that symmetry doesn't fix is usually taken from those bands, and is only rough.", "Excitations within a partly filled d shell can absorb light far below this gap.", "Coordinates of k are in the reciprocal axes of the conventional cell.", "The remaining notes are on the crystal's structure and ground state.", "r²SCAN+U+rVV10 can choose the wrong magnetic order, or give one to a crystal that really has none."], "values": {"band_gap_eV": 4.83, "gap_type": "indirect, but nearly direct", "valence_top_at": "near k = (0.17, 0.33, 0)", "conduction_bottom_at": "zone-boundary point k = (0.5, 0, 0)", "least_direct_gap_eV": 4.84, "least_direct_gap_at": "zone-boundary point k = (0.5, 0, 0)", "sizes_of_the_largest_moments_within_atomic_spheres_μB": {"Co": 2.63}}, "structure": {"cell": {"a": 7.223, "b": 7.933, "c": 13.816}, "sites": [["N", "4a", 0.1877, 0.2129, 0.4609], ["N", "4a", 0.2313, 0.6843, 0.0363], ["H", "4a", 0.0081, 0.9901, 0.7827], ["H", "4a", -0.0012, 0.3295, 0.0089], ["H", "4a", 0.0222, 0.9203, 0.1932], ["H", "4a", 0.087, 0.689, 0.0388], ["H", "4a", 0.2461, 0.0957, 0.4639], ["H", "4a", 0.2333, 0.2651, 0.3978], ["H", "4a", 0.2134, 0.2799, 0.6025], ["H", "4a", 0.226, 0.4379, 0.5205], ["Co", "4a", 0.2384, 0.2835, 0.836], ["C", "4a", 0.0002, 0.9791, 0.265], ["C", "4a", 0.0098, 0.0596, 0.7138], ["C", "4a", 0.0126, 0.6936, 0.5057], ["O", "4a", 0.0755, 0.4989, 0.8572], ["O", "4a", 0.0835, 0.1303, 0.9281], ["O", "4a", 0.0892, 0.9228, 0.3358], ["O", "4a", 0.0975, 0.1971, 0.7114], ["O", "4a", 0.1123, 0.5989, 0.2287], ["O", "4a", 0.123, 0.6089, 0.4542]], "relaxed_in": "r²SCAN+U+rVV10 (U = 2.3 eV on Co)", "starting_structure": "a measured one from the Crystallography Open Database"}, "ground_state": {"method": "r²SCAN+U+rVV10", "program": "dft", "energy_above_hull_meV_per_atom": 172, "band_gap_eV": 3.75, "magnetic_order": "antiferromagnetic"}, "run_times": {"this_property": ["HSE06 single point with band energies (80 atoms, 8 k-points, bands at 6 k-points, spin-polarised): 2.5 min on 32 vCPUs (AMD EPYC)."]}}